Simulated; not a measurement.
{"material": "amorphous Al₆₃Hf₃₀Nb₇ oxide", "family": "amorphous high-κ oxides", "design": {"base": "Al", "second": "Nb", "second_percent": 7, "third": "Hf", "third_percent": 30, "fourth": null, "fourth_percent": 0, "nitrogen": 0}, "nominal_atomic_percent": {"Al": 23.16, "Hf": 11.03, "Nb": 2.57, "O": 63.24}, "method": "One cell of this glass, which learned potentials quenched from the melt and DFT then relaxed. One cell's values scatter about the glass's. Springs kept the hot anions from pairing. So fast a quench leaves more disorder than a real glass has, and the composition may really crystallise or unmix. VASP then calculated the cells in r²SCAN+rVV10 at one k-point, without spin. A cell counts as relaxed if no force is over 0.15 eV/Å. A learned potential proposes how the ions follow a strain or a field, and directions in which it slides are pinned. That can leave one cell's modulus a fifth too high. The moduli are Voigt's averages, an upper bound. Neighbours are counted within 1.32 times the cation's usual distance to its three nearest anions, and their means are over the cations. The mean bond length averages each kind of bond's median. The formation energy is from the elements' crystals and molecules, whose runs had their own cutoff and k-meshes, with no correction. The electrons' responses are plain r²SCAN's. The spectrum is of independent electrons on a finer mesh, with the empty bands raised by HSE06's shift. Tauc's line is fitted where α is 30,000 to 200,000 per cm, and no gap is given where it ends well below the cells' lowest transitions. The index is at 633 nm, from ε∞ in a finite field, with that spectrum's dispersion.", "check_against_measurements": {"summary": "Against measurements on dense films and bulk glasses of oxides and oxynitrides, this method's mean error, and its root-mean-square error in a change, were: density 1% low and 5% (45 cases); Young's modulus 18% low and 21% (29 cases); index 1% high and 3% (34 cases); dielectric constant κ 3% low and 37% (76 cases); Tauc gap 13% low and 23% (31 cases, and 1 with no value). Over amorphous materials of all sorts, they were 1% high and 2% for 50 bond lengths, and 1% high and 13% for 53 coordination numbers. No formation energy or thermal conductivity was compared.", "properties": {"density": {"bar": "met", "least_change_taken_as_resolved": "12%"}, "Young's modulus": {"bar": "missed, with an error in a change of 21% (23% among films), against a bar of 11% and 64% for predicting no change", "least_change_taken_as_resolved": "26%"}, "refractive index": {"bar": "missed, with an error in a change of 4.1% among films, against a bar of 3.5% and 19% for predicting no change", "least_change_taken_as_resolved": "7%"}, "dielectric constant κ": {"bar": "missed, with an error in a change of 37% (45% among films), against a bar of 15% and 90% for predicting no change", "least_change_taken_as_resolved": "57%"}, "Tauc gap": {"bar": "missed, with an error in a change of 23%, against a bar of 9% and 39% for predicting no change", "least_change_taken_as_resolved": "26%"}, "mean bond length": {"bar": "missed, with an error in a change of 2.7% among films, against a bar of 2% and 22% for predicting no change", "least_change_taken_as_resolved": "4%"}, "mean coordination number": {"bar": "missed, with an error in a change of 13% (15% among films), against a bar of 10% and 69% for predicting no change", "least_change_taken_as_resolved": "17%"}}}, "atoms_in_the_cell": {"Al": 23, "Hf": 11, "Nb": 3, "O": 64}, "density_g_per_cm3": 5.459, "youngs_modulus_gpa": 153.51, "mean_coordination": 5.243, "mean_bond_length_angstrom": 1.937, "formation_energy_ev_per_atom": -3.327, "static_dielectric_constant": 11.646, "refractive_index": 1.866, "tauc_gap_ev": 4.6, "bulk_modulus_gpa": 132.217, "shear_modulus_gpa": 58.749, "electronic_dielectric_constant": 3.398, "hse06_gap_between_levels_at_gamma_ev": 4.66, "failures": [], "structure_from_the_learned_potential": {"cubic_cell_side_angstrom": 10.58, "positions_angstrom": {"Al": [[7.192, 6.018, 2.254], [5.021, 6.855, 8.277], [4.047, 1.809, 4.067], [0.115, 1.644, 0.162], [10.114, 4.642, 9.754], [8.205, 10.237, 8.68], [0.138, 9.13, 1.303], [8.227, 2.858, 10.541], [8.706, 0.689, 2.375], [10.099, 4.739, 2.262], [0.474, 5.711, 6.546], [5.46, 3.333, 8.756], [1.701, 10.274, 9.719], [0.101, 9.203, 4.01], [7.009, 5.289, 10.043], [9.281, 6.544, 4.434], [3.59, 1.772, 7.168], [1.394, 1.019, 5.411], [5.617, 0.073, 2.484], [7.528, 8.791, 3.812], [7.017, 2.418, 4.618], [7.047, 1.773, 7.515], [9.573, 2.747, 4.553]], "Hf": [[3.696, 8.201, 0.104], [7.088, 8.52, 0.66], [8.066, 4.891, 6.976], [3.122, 4.573, 9.758], [5.447, 10.099, 6.21], [10.571, 2.243, 7.705], [2.237, 6.711, 3.249], [5.299, 0.713, 10.174], [5.216, 3.469, 1.707], [2.576, 8.731, 6.522], [7.925, 7.946, 6.803]], "Nb": [[0.289, 7.802, 8.721], [3.566, 4.541, 5.914], [2.03, 3.404, 2.561]], "O": [[3.059, 4.826, 4.036], [9.745, 2.807, 9.523], [1.178, 5.288, 2.16], [7.108, 10.228, 10.039], [3.384, 6.592, 9.382], [1.453, 9.424, 8.143], [4.823, 0.166, 4.039], [5.638, 2.701, 3.654], [10.066, 10.327, 2.862], [0.798, 0.062, 0.676], [2.166, 1.894, 4.117], [5.901, 1.42, 1.387], [3.394, 7.429, 1.85], [3.472, 10.226, 9.981], [1.268, 4.293, 9.373], [6.846, 6.688, 7.796], [1.337, 8.461, 10.414], [10.324, 1.666, 5.663], [6.723, 1.181, 5.849], [6.902, 2.153, 9.348], [0.319, 6.146, 4.828], [6.925, 3.889, 0.59], [9.141, 8.37, 4.537], [7.439, 6.52, 0.552], [7.006, 9.668, 7.51], [4.136, 2.644, 5.677], [3.453, 0.076, 6.274], [4.469, 8.458, 7.266], [3.622, 2.294, 2.371], [1.896, 4.65, 6.512], [1.423, 7.085, 7.335], [4.523, 5.825, 6.766], [9.254, 8.874, 8.363], [8.986, 1.475, 0.848], [8.364, 1.911, 3.559], [2.789, 7.652, 4.893], [0.059, 3.527, 3.456], [0.771, 8.157, 2.744], [8.352, 4.81, 9.032], [7.886, 6.274, 5.453], [8.193, 3.577, 5.326], [9.594, 6.713, 7.199], [6.578, 3.507, 7.305], [5.429, 5.071, 9.29], [1.835, 1.805, 6.948], [1.105, 9.843, 5.273], [5.161, 1.124, 7.94], [8.831, 5.755, 2.943], [3.789, 3.467, 7.974], [5.209, 9.543, 1.165], [5.524, 7.842, 9.854], [10.401, 6.416, 9.777], [4.515, 2.692, 10.2], [9.432, 4.249, 0.779], [8.741, 1.112, 7.828], [5.811, 5.116, 2.597], [9.06, 8.827, 0.779], [10.041, 4.195, 7.081], [7.327, 10.191, 2.755], [1.135, 2.659, 1.199], [6.945, 7.714, 2.629], [3.354, 4.409, 1.181], [6.611, 8.732, 5.261], [0.959, 1.234, 9.198]]}}, "structure_relaxed_by_dft": {"cubic_cell_side_angstrom": 10.574, "positions_angstrom": {"Al": [[7.18, 6.017, 2.26], [5.024, 6.856, 8.278], [4.047, 1.81, 4.06], [0.11, 1.638, 0.158], [10.112, 4.634, 9.755], [8.206, 10.242, 8.677], [0.143, 9.122, 1.312], [8.215, 2.855, 10.531], [8.704, 0.68, 2.37], [10.086, 4.738, 2.263], [0.473, 5.705, 6.535], [5.465, 3.344, 8.754], [1.701, 10.266, 9.721], [0.104, 9.192, 4.016], [7.008, 5.302, 10.031], [9.269, 6.544, 4.43], [3.598, 1.778, 7.162], [1.424, 1.0, 5.434], [5.612, 0.076, 2.476], [7.517, 8.787, 3.813], [7.017, 2.419, 4.61], [7.041, 1.767, 7.505], [9.576, 2.733, 4.559]], "Hf": [[3.693, 8.201, 0.104], [7.081, 8.519, 0.666], [8.055, 4.9, 6.97], [3.124, 4.563, 9.738], [5.437, 10.097, 6.199], [0.004, 2.261, 7.703], [2.238, 6.693, 3.245], [5.298, 0.715, 10.161], [5.204, 3.475, 1.702], [2.568, 8.706, 6.523], [7.923, 7.958, 6.804]], "Nb": [[0.287, 7.791, 8.716], [3.575, 4.541, 5.905], [2.022, 3.392, 2.568]], "O": [[3.055, 4.801, 4.015], [9.733, 2.803, 9.515], [1.167, 5.289, 2.147], [7.102, 10.221, 10.031], [3.38, 6.591, 9.372], [1.449, 9.403, 8.149], [4.829, 0.168, 4.037], [5.638, 2.707, 3.647], [10.068, 10.324, 2.872], [0.801, 0.061, 0.684], [2.164, 1.89, 4.121], [5.899, 1.423, 1.381], [3.394, 7.419, 1.843], [3.474, 10.228, 9.965], [1.262, 4.262, 9.338], [6.848, 6.684, 7.801], [1.346, 8.457, 10.413], [10.342, 1.664, 5.671], [6.714, 1.189, 5.838], [6.886, 2.15, 9.341], [0.318, 6.15, 4.817], [6.909, 3.89, 0.575], [9.131, 8.366, 4.529], [7.431, 6.521, 0.56], [7.009, 9.686, 7.5], [4.133, 2.639, 5.667], [3.431, 0.08, 6.254], [4.464, 8.457, 7.261], [3.619, 2.283, 2.367], [1.902, 4.652, 6.494], [1.42, 7.066, 7.332], [4.511, 5.832, 6.772], [9.244, 8.869, 8.37], [8.976, 1.469, 0.845], [8.367, 1.899, 3.562], [2.78, 7.625, 4.898], [0.061, 3.526, 3.459], [0.778, 8.149, 2.746], [8.353, 4.812, 9.03], [7.878, 6.279, 5.453], [8.197, 3.572, 5.325], [9.589, 6.717, 7.194], [6.575, 3.51, 7.303], [5.424, 5.079, 9.29], [1.847, 1.817, 6.964], [1.101, 9.821, 5.293], [5.155, 1.113, 7.927], [8.818, 5.751, 2.943], [3.802, 3.474, 7.954], [5.199, 9.539, 1.163], [5.526, 7.848, 9.844], [10.42, 6.4, 9.786], [4.501, 2.697, 10.183], [9.419, 4.234, 0.783], [8.735, 1.125, 7.819], [5.792, 5.121, 2.599], [9.06, 8.821, 0.783], [10.034, 4.207, 7.073], [7.323, 10.176, 2.736], [1.13, 2.648, 1.199], [6.927, 7.71, 2.636], [3.346, 4.406, 1.169], [6.611, 8.734, 5.265], [0.939, 1.215, 9.188]]}}, "run_times": ["melt and quench on the learned potential PET-MAD-S 1.6 (with VASP's single points, to correct its pressure), 6 runs (100 to 103 atoms): 3,138 to 7,266 s each on 4 vCPUs (AMD EPYC, Intel Xeon).", "r²SCAN+rVV10 relaxation in VASP, 6 runs (100 to 103 atoms): 379 to 894 s each on 16 vCPUs (AMD EPYC, Intel Xeon).", "r²SCAN response to a field in VASP, 4 runs (100 to 101 atoms): 979 to 3,984 s each on 16 vCPUs (AMD EPYC, Intel Xeon).", "r²SCAN+rVV10 force constants in VASP, 4 runs (100 to 101 atoms): 375 to 649 s each on 16 vCPUs (AMD EPYC, Intel Xeon).", "r²SCAN+rVV10 elastic constants in VASP, 6 runs (100 to 103 atoms): 726 to 1,683 s each on 16 vCPUs (AMD EPYC, Intel Xeon).", "HSE06 levels in VASP, 4 runs (100 to 101 atoms): 187 to 430 s each on 16 vCPUs (AMD EPYC, Intel Xeon).", "r²SCAN optical spectrum in VASP, 4 runs (100 to 101 atoms): 491 to 1,063 s each on 16 vCPUs (AMD EPYC)."]}